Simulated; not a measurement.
{"formula": "Cd3SeS2", "space_group": "Fdd2", "property": "point defect", "of": {"defect": "S on Se's site"}, "method": {"name": "HSE06 supercell at one k-point, with the atoms held where r²SCAN+rVV10 left them after a search in PBEsol, and corrected for its size", "program": "VASP 6.6.1, with our DFT code for the band gap and the permittivities, and pydefect 0.10.1 for the correction"}, "notes": ["Charges from +2 to −2 were calculated, in a supercell of 72 atoms whose images lie 11.9 Å apart. There, at one mean-value k-point, away from Γ, VASP relaxed 17 defect structures with PBEsol, and then, with r²SCAN+rVV10, the best at each charge that the defect held. A relaxation stops, often at its first step in the second functional, once it is predicted to gain under 4 meV more in the first or 8 meV in the second, and that gain is counted. One that runs out of steps may have up to 50 meV left. The size correction (after Kumagai and Oba) uses a static permittivity of 9.3.", "VASP then ran HSE06 on one of the defect's structures and on the perfect cell, with the atoms held. Those are the states that were stable in r²SCAN or might become so, and the hybrid hasn't tested any other charge. The valence-band top is the perfect cell's highest level, moved by r²SCAN's step from its k-point to the true top, and the gap of 1.9 eV is HSE06's by our DFT code.", "An electron that might trap itself beside it wasn't sought. Only the nearest neighbours are listed, so longer bonds may be left out.", "The remaining notes are on the crystal's structure and ground state.", "The gap in r²SCAN+rVV10 is typically 20 to 30% too narrow, by our tests."], "values": {"host_band_gap_eV": 1.89, "stable_charges": [0], "transition_levels": []}, "structure": {"cell": {"a": 8.391, "b": 25.18, "c": 11.857}, "sites": [["Cd", "16b", 0.0003, 0.2462, 0], ["Cd", "16b", 0.007, 0.0815, 0.5045], ["Cd", "16b", 0.0073, 0.4174, 0.5066], ["Se", "16b", 0.0007, 0.3317, 0.1283], ["S", "8a", 0, 0, 0.1292], ["S", "8a", 0, 0, 0.6293], ["S", "16b", 0.0004, 0.1656, 0.1284]], "relaxed_in": "r²SCAN+rVV10", "starting_structure": "a calculated one from the Alexandria database"}, "ground_state": {"method": "r²SCAN+rVV10", "program": "our DFT code", "energy_above_hull_meV_per_atom": 5, "magnetic_order": "none"}, "notes_on_the_results": {"notes": ["The defect is neutral at every Fermi level, with no level found in the gap. No positive state was found to be stable in the gap. No negative state was found to be stable in the gap.", "Counting from the valence-band top, the study from r²SCAN+rVV10's energies, in the same gap, has no level in the gap.", "At a charge of 0, it has 4 Cd at 2.54 Å, where Se had 4 Cd at 2.63 Å."], "on_the_method": {"known_error": "This sort of defect wasn't checked systematically, but donors' levels deeper than 0.1 eV were 0.3 eV from measured ones on average, and anion vacancies' 0.5 eV."}}, "run_times": {"this_property": ["Our DFT code, r²SCAN single point (24 atoms, 25 k-points): 76 s on 4 vCPUs (AMD EPYC).", "Our DFT code, r²SCAN single point (24 atoms, 75 k-points): 25 s on 16 vCPUs (AMD EPYC).", "Our DFT code, r²SCAN single point with band energies (24 atoms, 25 k-points, bands at 33 k-points): 31 s on 16 vCPUs (AMD EPYC).", "Our DFT code, r²SCAN single point with band energies (24 atoms, 25 k-points, bands at 4 k-points): 43 s on 4 vCPUs (AMD EPYC).", "Our DFT code, HSE06 single point (24 atoms, 32 k-points): 5.1 min on 32 vCPUs (AMD EPYC).", "Our DFT code, r²SCAN single point with band energies (24 atoms, 32 k-points, bands at 4 k-points): 32 s on 4 vCPUs (AMD EPYC).", "Our DFT code, r²SCAN DFPT Γ-point phonons, permittivity and Born charges with their ground state (24 atoms, 48 k-points, 160-point k-mesh for the density and further k-points of its own for the field's response): 8.0 min on 16 vCPUs (AMD EPYC).", "pydefect, finite-size charge corrections, 14 runs: 2 to 3 s each on 4 vCPUs, summing to 29 s.", "Its runs, timed or not, include those on the perfect crystal, and the semilocal search for the defect's structures."]}}